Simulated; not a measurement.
{"formula": "BaAu3Ga", "space_group": "P4/nmm", "property": "Mössbauer parameters", "of": {"nucleus": "197Au"}, "method": {"name": "r²SCAN", "program": "dft", "known_error": "Those of linear gold(I) were 11 to 38% too small, and those of square-planar gold(III) up to 1.9 mm/s off, most of all where the measured one is near zero."}, "notes": ["Spin–orbit coupling is left out, which can move the gradients at and beside Au. In our tests it moved some heavy elements' by next to nothing, and Bi's in Bi₂Se₃ by over half.", "The line was fitted to shifts from −1.47 to +2.45 mm/s, so one outside that range may be further off."], "values": {"sites": {"Au1": {"isomer_shift_mm_per_s": null, "quadrupole_splitting_mm_per_s": -2.08, "Vzz_1e21_V_per_m2": -19.6, "asymmetry": 0, "Vzz_axis": "along c (towards a neighbouring Ga)"}, "Au2": {"isomer_shift_mm_per_s": null, "quadrupole_splitting_mm_per_s": -3.24, "Vzz_1e21_V_per_m2": -30.5, "asymmetry": 0.02, "Vzz_axis": "at 19° to its shortest bond (to Ga)"}}}, "structure": {"origin_choice": 2, "cell": {"a": 6.741, "c": 5.218}, "sites": [["Ba", "2a", 0.75, 0.25, 0], ["Au", "2c", 0.25, 0.25, 0.185], ["Au", "4e", 0, 0, 0.5], ["Ga", "2c", 0.25, 0.25, 0.7071]], "relaxed_in": "r²SCAN", "starting_structure": "a calculated one, made by putting other elements into a structure from the Materials Project or the Crystallography Open Database and relaxing it with the learned potential PET-OMat"}, "ground_state": {"method": "r²SCAN", "program": "dft", "energy_above_hull_meV_per_atom": 0, "magnetic_order": "none"}, "notes_on_the_results": {"notes": ["The parameters are for atoms at rest. Velocities are for the γ ray of 77.3 keV. The splitting has the sign of eQVzz, for the ground level's tabulated quadrupole moment Q of +547 mb (Stone, IAEA, INDC(NDS)-0833, 2021). A site's number counts its element's sites in the structure's order.", "At Au1 the isomer shift comes out as +3.80 mm/s.", "At Au2 the isomer shift comes out as +4.05 mm/s.", "By Löwdin's projections in the DFT code, Au1's d orbitals hold 9.67 electrons, and dxy + dx²−y² − (dxz + dyz)/2 − dz² is +0.07, with z along the axis of Vzz; Au2's d orbitals hold 9.71 electrons, and dxy + dx²−y² − (dxz + dyz)/2 − dz² is +0.07, with z along the axis of Vzz. These counts move charge from anions to cations, so they compare only between sites with like neighbours, and to about 0.03 electron. A positive imbalance makes Vzz more positive, but uneven p orbitals, which aren't counted, often outweigh it.", "The isomer shift is against a source in Pt, from the density at the nucleus by a straight line that is fitted to the measured shifts of 12 sites. It misses those by nearly a fifth of their range, so the shift isn't given as a value."]}, "run_times": {"this_property": ["r²SCAN single point with electric field gradients (10 atoms, 1,620 k-points): 2.9 min on 4 vCPUs (Intel Xeon).", "r²SCAN single point with electric field gradients on a coarser k-mesh as a check (10 atoms, 768 k-points): 24 s on 4 vCPUs (Intel Xeon).", "r²SCAN single point (10 atoms, 360 k-points): 50 s on 4 vCPUs (Intel Xeon).", "Together these used 17 vCPU-minutes."]}}